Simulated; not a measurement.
{"formula": "Sc6AsS4", "space_group": "Cmcm", "property": "surface energy and work function", "of": {"face": "(1 0 0)", "termination": "Sc6AsS4, with Sc6AsS4 at 1.84 Å beneath it as cut"}, "method": {"name": "r²SCAN on a slab", "program": "dft", "known_error": "In our r²SCAN tests, work functions were 0.2 eV too low on average and up to 0.7 (37 faces of 16 crystals), and five elements' mean surface energies within 21% of measurement; compounds' are untested."}, "notes": ["The surface stress is rough: in our test on one face of a metal, it went from 0.8 to 1.9 N/m with the mesh and the thickness.", "The slab is bare and stoichiometric. A learned potential (PET-OMat) chose its cut and starting positions, from which r²SCAN relaxed it. A reconstruction may have been missed, and no other thickness was tried."], "values": {"surface_energy_J_per_m2": 1.31, "work_function_eV": 3.31, "tensile_surface_stress_averaged_over_directions_N_per_m": 0.9, "outer_atoms_move_out_from_slab_middle_A": {"Sc": {"least": -0.27, "greatest": -0.11}, "As": 0.03, "S": 0.1}}, "structure": {"cell": {"a": 3.679, "b": 12.037, "c": 18.433}, "sites": [["Sc", "4a", 0, 0, 0], ["Sc", "4c", 0, 0.1661, 0.25], ["Sc", "8f", 0, 0.2726, 0.5921], ["Sc", "8f", 0, 0.4494, 0.1648], ["As", "4c", 0, 0.8287, 0.25], ["S", "8f", 0, 0.0862, 0.1258], ["S", "8f", 0, 0.3595, 0.0398]], "relaxed_in": "r²SCAN", "starting_structure": "a calculated one from the Alexandria database", "slab": {"atoms": 132, "thickness_A": 11.0, "surface_cell": {"a": 12.04, "b": 18.43, "gamma": 90.0}}}, "ground_state": {"method": "r²SCAN", "program": "dft", "energy_above_hull_meV_per_atom": 13, "magnetic_order": "none"}, "notes_on_the_results": {"notes": ["The cut breaks 25.2 Sc–Sc (3.51 to 3.68 Å), 14.4 Sc–S (2.57 to 2.62 Å) and 5.4 Sc–As (2.69 to 2.82 Å) bonds per nm², for the two new faces together."]}, "run_times": {"this_property": ["The learned potential PET-OMat, first guess at the structure, which DFT may not use (22 atoms): 10 s on 4 vCPUs (AMD EPYC).", "The learned potential PET-OMat, screening and relaxations of candidate slabs, 4 runs: from 8 s (at most 112 atoms) to 4.1 min (at most 112 atoms, 13 faces) on 16 vCPUs (AMD EPYC), summing to 5.9 min.", "r²SCAN relaxation in a fixed cell, 5 runs (cell with vacuum): from 43 s (22 atoms, 60 k-points, 6 steps) to 6.1 min (132 atoms, 6 k-points, 7 steps) on 16 vCPUs, summing to 12 min.", "r²SCAN single point, 9 runs: from 37 s (22 atoms, 540 k-points) to 3.2 min (44 atoms, 75 k-points, cell with vacuum) on 16 vCPUs, summing to 18 min.", "r²SCAN single point (22 atoms, 504 k-points): 4.0 min on 4 vCPUs (Intel Xeon Platinum 8488C).", "Together these used 9.8 vCPU-hours.", "These runs were for 5 cuts of its faces together."]}}